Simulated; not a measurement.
{"formula": "Ca2Au4Al3", "space_group": "Cmce", "property": "electric field gradients and quadrupole couplings", "method": {"name": "r²SCAN", "program": "dft", "known_error": "These runs use's own PAW data, which differ from the ground state's."}, "notes": ["The gradients are for atoms at rest. Vzz is the tensor's principal value of largest size. A coupling is the size of eQVzz/h, for the isotope's tabulated quadrupole moment Q (Stone, IAEA, INDC(NDS)-0833, 2021). A site's number counts its element's sites in the structure's order.", "Spin–orbit coupling is left out, which can move the gradients at and beside Au. In our tests it moved some heavy elements' by next to nothing, and Bi's in Bi₂Se₃ by over half."], "caution": "Some of these results are doubtful; see the notes after them.", "values": {"sites": {"Ca": {"Vzz_1e21_V_per_m2": 0.99, "asymmetry": 0.74, "isotope": "43Ca", "quadrupole_coupling_size_MHz": 0.977, "highest_NQR_line_MHz": 0.197}, "Au1": {"Vzz_1e21_V_per_m2": 5.44, "asymmetry": 0.51, "Vzz_axis": "at 76° to its shortest bond (to Al)", "isotope": "197Au", "quadrupole_coupling_size_MHz": 72.0, "highest_NQR_line_MHz": 37.5}, "Au2": {"Vzz_1e21_V_per_m2": -12.5, "asymmetry": 0.49, "Vzz_axis": "at 53° to its shortest bond (to Al)", "isotope": "197Au", "quadrupole_coupling_size_MHz": 166, "highest_NQR_line_MHz": 86.0}, "Al1": {"Vzz_1e21_V_per_m2": 1.8, "asymmetry": 0.05, "isotope": "27Al", "quadrupole_coupling_size_MHz": 6.38, "highest_NQR_line_MHz": 1.91}, "Al2": {"Vzz_1e21_V_per_m2": 0.86, "asymmetry": 0.45, "isotope": "27Al", "quadrupole_coupling_size_MHz": 3.05, "highest_NQR_line_MHz": 0.883}}}, "structure": {"cell": {"a": 5.814, "b": 15.727, "c": 7.678}, "sites": [["Ca", "8f", 0, 0.1044, 0.4049], ["Au", "8e", 0.25, 0.4387, 0.25], ["Au", "8f", 0, 0.1822, 0.0283], ["Al", "4a", 0, 0, 0], ["Al", "8e", 0.25, 0.2703, 0.25]], "relaxed_in": "r²SCAN", "starting_structure": "a calculated one from the Alexandria database"}, "ground_state": {"method": "r²SCAN", "program": "dft", "energy_above_hull_meV_per_atom": 25, "magnetic_order": "none"}, "notes_on_the_results": {"notes": ["At Au1, a coarser mesh of k-points changes the gradient by 9%.", "By Löwdin's projections in the DFT code, Au1's d orbitals hold 9.63 electrons, and dxy + dx²−y² − (dxz + dyz)/2 − dz² is −0.04, with z along the axis of Vzz; Au2's d orbitals hold 9.58 electrons, and dxy + dx²−y² − (dxz + dyz)/2 − dz² is +0.05, with z along the axis of Vzz. These counts move charge from anions to cations, so they compare only between sites with like neighbours, and to about 0.03 electron. A positive imbalance makes Vzz more positive, but uneven p orbitals, which aren't counted, often outweigh it.", "The gradient at Au1 and Au2 is less sure than the known error says. Those of linear gold(I) were 11 to 38% too small, and those of square-planar gold(III) up to 1.9 mm/s off, most of all where the measured one is near zero.", "At Ca, Al1 and Al2, a coarser mesh of k-points may change the gradient by up to a quarter, or by 0.04 × 10²¹ V/m² where it is small."]}, "run_times": {"this_property": ["r²SCAN single point with electric field gradients (18 atoms, 560 k-points): 3.7 min on 4 vCPUs (Intel Xeon).", "r²SCAN single point with electric field gradients on a coarser k-mesh as a check (18 atoms, 300 k-points): 92 s on 4 vCPUs (Intel Xeon).", "r²SCAN single point (18 atoms, 300 k-points): 21 s on 16 vCPUs (AMD EPYC).", "Together these used 27 vCPU-minutes."]}}